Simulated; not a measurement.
{"formula": "Na3Y3PaSe8", "space_group": "R-3m", "property": "orbital make-up of the electronic states", "method": {"name": "r²SCAN+rVV10, with Löwdin's projections of the states", "program": "our DFT code", "known_error": "In our tests on 61 crystals, our DFT code and VASP agreed within 0.05 eV on a centre and 1 point on a share nine times in ten, but another choice of orbitals often changes a share by 10 to 60% of itself, and typically moves a centre by 0.1 eV, or by 0.3 for an early metal's d and 0.7 for a metal's p."}, "notes": ["Our DFT code projects the states on free atoms' orbitals, made orthogonal by Löwdin's method, and our own script averages over energy, so counts and shares are approximate.", "A shell's centre is the mean energy of the middle 80% of its filled states, over all its element's atoms, and its marks are the means around their 10% and 90% points. Its count includes its share of the bonds, so a formally empty shell has one too.", "In reality the 5f states of Pa are much changed by spin–orbit coupling and by correlation, which are left out, so their figures are only a rough guide.", "The shares of the highest filled and the lowest empty state are means over any states that are degenerate with them. Those within 0.3 eV can differ, since a flatter band nearby can outweigh that state.", "The rest of the states lies in shells that aren't named, such as most elements' outer s, or in no orbital, as between the atoms. Most metals' empty p shells aren't projected on, so their neighbours' counts and shares take in part of that weight.", "The d shells of Y and Pa are wide enough to take in part of the neighbours' states, so their weight in the filled states can be too high.", "These states are calculated without spin–orbit coupling, which would split Se 4p.", "The remaining notes are on the crystal's structure and ground state.", "Few compounds of Pa have been made, so a missing competing phase is likelier than usual.", "A partly filled 5f shell has several states in r²SCAN, and a calculation can end in one that is up to 0.1 eV per atom above the lowest, with another gap and another ranking of the magnetic orders.", "r²SCAN puts the filled 5f levels of protactinium too high and the empty ones too low, so the real gap may be much wider than r²SCAN's.", "With spin–orbit coupling a gap in r²SCAN+rVV10 is usually too narrow, so it needn't be nearer the real one than the gap without.", "r²SCAN+rVV10 can choose the wrong magnetic order, or give one to a crystal that really has none."], "caution": "The crystal's structure or ground state is in some doubt; see the notes after the results.", "structure": {"cell": {"a": 8.258, "c": 20.563}, "sites": [["Na", "9d", 0.5, 0, 0.5], ["Y", "9e", 0.5, 0, 0], ["Pa", "3a", 0, 0, 0], ["Se", "6c", 0, 0, 0.2556], ["Se", "18h", 0.1669, 0.8331, 0.0773]], "relaxed_in": "r²SCAN+rVV10", "starting_structure": "a calculated one from the Alexandria database"}, "values": {"filled_shells": {"Y 4d": {"electrons_per_atom": 1.7, "centre_eV": null, "lower_mark_eV": null, "upper_mark_eV": -2.6}, "Pa 6d": {"electrons_per_atom": 2.4, "centre_eV": null, "lower_mark_eV": null, "upper_mark_eV": -2.9}, "Pa 5f": {"electrons_per_atom": 1.8, "centre_eV": -1.05, "lower_mark_eV": -3.1, "upper_mark_eV": 0.0}, "Se 4p": {"electrons_per_atom": 4.8, "centre_eV": -3.19, "lower_mark_eV": -4.4, "upper_mark_eV": -2.1}}, "shares_within_0.3_eV_of_the_valence_band_top_percent": {"Pa 5f": 97, "Y 4d": 2, "Se 4p": 1, "the rest": 1}, "shares_within_0.3_eV_of_the_conduction_band_bottom_percent": {"Pa 5f": 42, "Y 4d": 36, "Pa 6d": 10, "Se 4p": 7, "the rest": 6}, "shares_of_the_highest_filled_state_percent": {"Pa 5f": 97, "Se 4p": 2, "Y 4d": 1}, "shares_of_the_lowest_empty_state_percent": {"Y 4d": 56, "Pa 6d": 27, "Se 4p": 10, "the rest": 7}}, "ground_state": {"method": "r²SCAN+rVV10", "program": "our DFT code", "energy_above_hull_meV_per_atom": 23, "magnetic_order": "antiferromagnetic", "kind_of_order_is_decided_in_this_method": false}, "notes_on_the_results": {"notes": ["Part of Y 4d lies far down, among the s bands, which pull its lower mark down to −11.9 eV, and can pull its centre too, which comes out at −4.19 eV, so neither is given as a value.", "Part of Pa 6d lies far down, among the s bands, which pull its lower mark down to −13.3 eV, and can pull its centre too, which comes out at −4.95 eV, so neither is given as a value.", "Energies are from the valence-band top, and states are counted down to −12 eV, or −17 for Y 4d, Pa 6d and Se 4p. A shell may have gaps between its marks, so its centre is a mean and needn't be a level. Weight in a distant band can pull a mark far out, and the centre too.", "The remaining notes are on the crystal's structure and ground state.", "The ground state's moments on protactinium are the spins alone, without the orbital moments that spin–orbit coupling brings. The real moments on protactinium, and their order, may be quite different, or they may vanish.", "The magnetic order is undecided, since the lowest states are too close to rank with confidence. The spins lie 8.3 Å or more apart and hardly couple, so they would be paramagnetic at all but the lowest temperatures.", "The gap depends on the order: in r²SCAN+rVV10 and on the same k-points, another state, with a net moment of 1.0 μB per formula unit, has a gap that is 0.05 eV narrower.", "The ground state's band edges weren't searched for again with spin–orbit coupling, so its gap with that may be too wide."]}, "run_times": {"this_property": ["Our DFT code, r²SCAN+rVV10 single point with density of states (30 atoms, 48 k-points, 245-point k-mesh for the density of states, spin-polarised): 5.0 min on 16 vCPUs (Intel Xeon)."]}}